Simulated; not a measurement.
{"formula": "Ca2As2O7", "space_group": "C2/m", "property": "shifts of the vibrations at Γ with pressure", "method": {"name": "harmonic modes at Γ, from force constants by perturbation theory in r²SCAN, in cells with 2% less and more volume, with the shape and atoms relaxed", "program": "The DFT code, with our own scripts for the modes and their slopes", "known_error": "In our tests on 14 insulators without moments, half of 62 measured slopes, all under 10 cm⁻¹ per GPa, were met within 0.4, and nine in ten within 1.1."}, "notes": ["A Grüneisen parameter is −d ln ν/d ln V, and a slope is that times the frequency over the bulk modulus, both at zero pressure and 0 K.", "A line whose frequency is imaginary or zero is given no shift.", "In our tests, two codes' Grüneisen parameters differed by up to 0.15 for lines above 170 cm⁻¹, and mostly by up to 0.4 for those from 90 to 150, and none under 90 was compared. For a line near 90 cm⁻¹ that pressure softens fast, they were −5.9 and −4.4.", "Polar modes are taken at their transverse frequencies.", "The cell's angles change too, so the axes' changes needn't add up to the volume's.", "A negative frequency is an imaginary one.", "Wavevectors q are in the reciprocal axes of the conventional cell. After ≡ comes the shortest equivalent one.", "The remaining notes are on the crystal's structure and ground state.", "A real form can lie above another if it is made at high pressure or temperature. DFT can also misrank two forms, as r²SCAN puts rutile above anatase, and hcp Co above bcc.", "The gap in r²SCAN is typically 20 to 30% too narrow, by our tests."], "caution": "Some of these results are doubtful; see the notes after them.", "values": {"highest_mode_slope_cm-1_per_GPa": 6.7, "highest_mode_gruneisen_parameter": 0.62, "least_gruneisen_parameter_of_modes_from_50_cm-1": -1.4, "modes": [{"frequency_cm-1": -59, "symmetry": "Au", "allowed_in": "infrared", "gruneisen_parameter": null, "slope_cm-1_per_GPa": null, "kinetic_energy_and_motion": "O 92%; bends As₂O₇ groups"}, {"frequency_cm-1": -32, "symmetry": "Bu", "allowed_in": "infrared", "gruneisen_parameter": null, "slope_cm-1_per_GPa": null, "kinetic_energy_and_motion": "O 96%; bends As₂O₇ groups"}, {"frequency_cm-1": 124, "symmetry": "Bg", "allowed_in": "Raman", "gruneisen_parameter": -0.3, "slope_cm-1_per_GPa": -0.5, "kinetic_energy_and_motion": "As 39%, Ca 31%, O 30%; turns As₂O₇ groups"}, {"frequency_cm-1": 149, "symmetry": "Ag", "allowed_in": "Raman", "gruneisen_parameter": 0.0, "slope_cm-1_per_GPa": 0.0, "kinetic_energy_and_motion": "As 44%, O 37%, Ca 20%; turns As₂O₇ groups"}, {"frequency_cm-1": 151, "symmetry": "Bg", "allowed_in": "Raman", "gruneisen_parameter": -0.3, "slope_cm-1_per_GPa": -0.5, "kinetic_energy_and_motion": "O 50%, Ca 45%"}, {"frequency_cm-1": 168, "symmetry": "Au", "allowed_in": "infrared", "gruneisen_parameter": -1.4, "slope_cm-1_per_GPa": -2.8, "kinetic_energy_and_motion": "O 94%; bends As₂O₇ groups"}, {"frequency_cm-1": 207, "symmetry": "Bg", "allowed_in": "Raman", "gruneisen_parameter": 1.03, "slope_cm-1_per_GPa": 2.4, "kinetic_energy_and_motion": "Ca 58%, O 34%"}, {"frequency_cm-1": 208, "symmetry": "Bu", "allowed_in": "infrared", "gruneisen_parameter": 1.88, "slope_cm-1_per_GPa": 4.5, "kinetic_energy_and_motion": "Ca 70%, As 16%"}, {"frequency_cm-1": 234, "symmetry": "Bu", "allowed_in": "infrared", "gruneisen_parameter": 0.72, "slope_cm-1_per_GPa": 1.9, "kinetic_energy_and_motion": "Ca 49%, O 33%, As 18%"}, {"frequency_cm-1": 250, "symmetry": "Ag", "allowed_in": "Raman", "gruneisen_parameter": 1.06, "slope_cm-1_per_GPa": 3.0, "kinetic_energy_and_motion": "Ca 42%, O 33%, As 25%"}, {"frequency_cm-1": 287, "symmetry": "Au", "allowed_in": "infrared", "gruneisen_parameter": 2.16, "slope_cm-1_per_GPa": 7.1, "kinetic_energy_and_motion": "Ca 62%, O 19%, As 19%"}, {"frequency_cm-1": 296, "symmetry": "Bu", "allowed_in": "infrared", "gruneisen_parameter": 0.1, "slope_cm-1_per_GPa": 0.3, "kinetic_energy_and_motion": "O 83%; bends As₂O₇ groups"}, {"frequency_cm-1": 298, "symmetry": "Ag", "allowed_in": "Raman", "gruneisen_parameter": 0.84, "slope_cm-1_per_GPa": 2.9, "kinetic_energy_and_motion": "O 50%, Ca 28%, As 22%"}, {"frequency_cm-1": 303, "symmetry": "Bg", "allowed_in": "Raman", "gruneisen_parameter": 2.65, "slope_cm-1_per_GPa": 9.2, "kinetic_energy_and_motion": "Ca 54%, O 36%"}, {"frequency_cm-1": 314, "symmetry": "Ag", "allowed_in": "Raman", "gruneisen_parameter": 0.93, "slope_cm-1_per_GPa": 3.4, "kinetic_energy_and_motion": "O 71%, As 25%; bends As₂O₇ groups"}, {"frequency_cm-1": 337, "symmetry": "Bu", "allowed_in": "infrared", "gruneisen_parameter": 0.16, "slope_cm-1_per_GPa": 0.6, "kinetic_energy_and_motion": "O 55%, As 32%; bends As₂O₇ groups"}, {"frequency_cm-1": 338, "symmetry": "Bg", "allowed_in": "Raman", "gruneisen_parameter": 1.97, "slope_cm-1_per_GPa": 7.6, "kinetic_energy_and_motion": "O 95%; bends As₂O₇ groups"}, {"frequency_cm-1": 367, "symmetry": "Au", "allowed_in": "infrared", "gruneisen_parameter": 0.95, "slope_cm-1_per_GPa": 4.0, "kinetic_energy_and_motion": "O 88%; bends As₂O₇ groups"}, {"frequency_cm-1": 369, "symmetry": "Ag", "allowed_in": "Raman", "gruneisen_parameter": 0.28, "slope_cm-1_per_GPa": 1.2, "kinetic_energy_and_motion": "O 72%, As 21%; bends As₂O₇ groups"}, {"frequency_cm-1": 389, "symmetry": "Bu", "allowed_in": "infrared", "gruneisen_parameter": 1.41, "slope_cm-1_per_GPa": 6.3, "kinetic_energy_and_motion": "O 83%; bends As₂O₇ groups"}, {"frequency_cm-1": 414, "symmetry": "Bg", "allowed_in": "Raman", "gruneisen_parameter": 0.85, "slope_cm-1_per_GPa": 4.0, "kinetic_energy_and_motion": "O 77%, As 16%; bends As₂O₇ groups"}, {"frequency_cm-1": 437, "symmetry": "Au", "allowed_in": "infrared", "gruneisen_parameter": 1.09, "slope_cm-1_per_GPa": 5.5, "kinetic_energy_and_motion": "O 94%; bends As₂O₇ groups"}, {"frequency_cm-1": 467, "symmetry": "Ag", "allowed_in": "Raman", "gruneisen_parameter": 0.45, "slope_cm-1_per_GPa": 2.4, "kinetic_energy_and_motion": "O 61%, As 39%; bends As₂O₇ groups"}, {"frequency_cm-1": 797, "symmetry": "Bu", "allowed_in": "infrared", "gruneisen_parameter": 0.75, "slope_cm-1_per_GPa": 6.9, "kinetic_energy_and_motion": "O 94%; stretches As–O"}, {"frequency_cm-1": 843, "symmetry": "Au", "allowed_in": "infrared", "gruneisen_parameter": 0.68, "slope_cm-1_per_GPa": 6.5, "kinetic_energy_and_motion": "O 79%, As 21%; stretches As–O antisymmetrically"}, {"frequency_cm-1": 852, "symmetry": "Bu", "allowed_in": "infrared", "gruneisen_parameter": 0.7, "slope_cm-1_per_GPa": 6.9, "kinetic_energy_and_motion": "O 79%, As 21%; stretches As–O antisymmetrically"}, {"frequency_cm-1": 863, "symmetry": "Ag", "allowed_in": "Raman", "gruneisen_parameter": 0.66, "slope_cm-1_per_GPa": 6.5, "kinetic_energy_and_motion": "O 86%; stretches As–O"}, {"frequency_cm-1": 866, "symmetry": "Bg", "allowed_in": "Raman", "gruneisen_parameter": 0.67, "slope_cm-1_per_GPa": 6.7, "kinetic_energy_and_motion": "O 79%, As 21%; stretches As–O antisymmetrically"}, {"frequency_cm-1": 875, "symmetry": "Ag", "allowed_in": "Raman", "gruneisen_parameter": 0.67, "slope_cm-1_per_GPa": 6.7, "kinetic_energy_and_motion": "O 90%; stretches As–O"}, {"frequency_cm-1": 933, "symmetry": "Bu", "allowed_in": "infrared", "gruneisen_parameter": 0.62, "slope_cm-1_per_GPa": 6.7, "kinetic_energy_and_motion": "O 98%; stretches As–O antisymmetrically"}], "bulk_modulus_GPa": 87, "percent_change_of_axes_for_1_percent_of_volume": {"a": 0.26, "b": 0.46, "c": 0.32}}, "structure": {"cell": {"a": 7.064, "b": 9.321, "c": 4.909, "beta": 101.5}, "sites": [["Ca", "4g", 0, 0.3067, 0], ["As", "4i", 0.226, 0, 0.4092], ["O", "2c", 0, 0, 0.5], ["O", "4i", 0.381, 0, 0.7135], ["O", "8j", 0.2341, 0.1494, 0.2237]], "relaxed_in": "r²SCAN", "starting_structure": "a calculated one from the Materials Project"}, "ground_state": {"method": "r²SCAN", "program": "dft", "energy_above_hull_meV_per_atom": 9, "magnetic_order": "none"}, "notes_on_the_results": {"notes": ["The lowest frequency is too near zero to tell whether the crystal would distort, since for such a vibration a real one under 60 cm⁻¹ can't be told from an imaginary one.", "Its harmonic spectrum, by frozen waves, has a mode of 78i cm⁻¹ at q = (1, 0, 1/2) ≡ (0, 1, 1/2), so the crystal may distort at 0 K, and all of this is for the undistorted structure.", "The remaining notes are on the crystal's structure and ground state.", "The crystal lies 9 meV per atom above another structure of this formula, one built by analogy with a form of Ca₂V₂O₇, in space group P-1."]}, "run_times": {"this_property": ["r²SCAN relaxation in a fixed cell, 7 runs (11 atoms, 256 k-points): from 10 s (3 steps) to 19 s (5 steps) on 16 vCPUs (AMD EPYC), summing to 1.7 min.", "r²SCAN DFPT Γ-point phonons with their ground state, 3 runs (11 atoms, 60 k-points): 12 to 19 s each on 16 vCPUs (AMD EPYC), summing to 47 s.", "Together these used 40 vCPU-minutes."]}}